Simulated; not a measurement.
{"formula": "Cs2CuNbSe4", "space_group": "Fddd", "property": "dielectric response", "method": {"name": "r²SCAN perturbation theory for the field, and r²SCAN+rVV10 finite displacements for the vibrations, at 0 K", "program": "dft", "known_error": "In our tests against measurements, in r²SCAN, electronic permittivities under 5, in transition metals' compounds, were typically 10% off (4 crystals), and static ones under 20 were 4% off (85, mostly measured at room temperature)."}, "notes": ["Our six compounds of Cu had electronic permittivities 15 to 38% too high.", "The indices and the reflectance, at normal incidence, hold well below the gap and above the vibrations, and the polarisability is by Clausius and Mossotti's relation. A single permittivity is a mean over directions, and the single index and the reflectance follow from the mean electronic permittivity. The principal indices are listed lowest first, and the birefringence is their spread.", "Tensors have x along a and y in the plane of a and b, and a Born tensor is that of the atom at its site's listed position, with a row for each direction of the field.", "The listed frequencies are harmonic, at Γ and transverse, with each degenerate set given once. Stability away from Γ wasn't calculated.", "The remaining notes are on the crystal's structure and ground state.", "r²SCAN+rVV10 puts Cu's and Ag's filled d levels too high, so such a compound's gap is typically 0.6 to 1.1 eV too narrow, and can close."], "caution": "Some of these results are doubtful; see the notes after them.", "values": {"static_permittivity": 6.77, "electronic_permittivity": 4.59, "ionic_permittivity": 2.18, "refractive_index": 2.14, "principal_refractive_indices": [1.988, 2.048, 2.371], "birefringence": 0.383, "reflectance_below_the_gap": 0.132, "electronic_polarisability_Å3_per_formula_unit": 34.3, "static_permittivity_tensor": [[7.52, 0, 0], [0, 6.62, 0], [0, 0, 6.16]], "electronic_permittivity_tensor": [[5.62, 0, 0], [0, 4.19, 0], [0, 0, 3.95]], "born_charges_e": [{"site": "Cs", "mean": 1.35, "tensor": [[1.23, -0.06, 0], [-0.01, 1.46, 0], [0, 0, 1.36]]}, {"site": "Cu", "mean": 0.22, "tensor": [[-0.1, 0, 0], [0, 0.37, 0], [0, 0, 0.38]]}, {"site": "Nb", "mean": 2.15, "tensor": [[3.69, 0, 0], [0, 1.64, 0], [0, 0, 1.12]]}, {"site": "Se", "mean": -1.27, "tensor": [[-1.51, 0.93, -0.79], [0.4, -1.23, 0.7], [-0.25, 0.59, -1.05]]}], "infrared_active_frequencies_cm-1": [40, 49, 58, 62, 68, 70, 79, 90, 102, 104, 144, 165, 166, 178, 318, 321, 321], "permittivity_that_each_adds": [0.02, 0.09, 0.0, 0.63, 0.6, 0.38, 0.04, 0.02, 0.02, 0.01, 0.03, 0.02, 0.01, 0.02, 0.07, 0.19, 0.04], "other_optical_frequencies_cm-1": [16, 22, 45, 46, 53, 56, 57, 60, 65, 70, 70, 79, 87, 100, 102, 106, 108, 146, 159, 159, 166, 166, 178, 250, 251, 321, 324, 326], "highest_polar_longitudinal_frequency_cm-1": 337}, "structure": {"origin_choice": 2, "cell": {"a": 5.773, "b": 14.454, "c": 25.259}, "sites": [["Cs", "16g", 0.125, 0.125, 0.4461], ["Cu", "8a", 0.125, 0.125, 0.125], ["Nb", "8b", 0.125, 0.125, 0.625], ["Se", "32h", 0.1219, 0.2796, 0.9295]], "relaxed_in": "r²SCAN+rVV10", "starting_structure": "a measured one from the Crystallography Open Database"}, "ground_state": {"method": "r²SCAN+rVV10", "program": "dft", "energy_above_hull_meV_per_atom": 0, "magnetic_order": "none"}, "notes_on_the_results": {"notes": ["Of the 2.18 that the ions add to the mean permittivity, 0.63 comes from the vibration at 62 cm⁻¹ (kinetic energy 58% Cs, 22% Se and 15% Cu), 0.60 from that at 68 cm⁻¹ (67% Cs and 21% Se) and 0.38 from that at 70 cm⁻¹ (60% Cs and 25% Se). The polar vibrations' mean frequency, weighted by what each adds and taken over inverse squares, is 72 cm⁻¹.", "The lowest optical vibration's kinetic energy is 46% Se, 34% Cs and 12% Nb, and the highest one's 54% Nb and 44% Se.", "The lowest frequency is too near zero to tell whether the crystal would distort, since for such a vibration a real one under 20 cm⁻¹ can't be told from an imaginary one.", "The structure's symmetry forbids piezoelectricity."]}, "run_times": {"this_property": ["r²SCAN+rVV10 finite-difference Γ-point phonons with their ground state (16 atoms, 45 k-points): 2.5 min on 16 vCPUs (AMD EPYC).", "r²SCAN DFPT permittivity and Born charges with their ground state (16 atoms, 45 k-points, further k-points of its own for the field's response): 34 s on 16 vCPUs (AMD EPYC).", "Together these used 48 vCPU-minutes."]}}